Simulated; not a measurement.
{"property": "hyperfine couplings of a paramagnetic defect, as ESR and ENDOR would see them", "host": "wurtzite AlN", "formula": "AlN", "defect": "N on a site of Al", "symbol": "N_Al", "charge": -2, "spin_S": "1", "method": "Every coupling is calculated by DFT, and not measured, in the plane-wave PAW program VASP 6.6.1 (a patched build), with the tensors as in Szász, Hornos, Marsman and Gali (Phys. Rev. B 88, 075202). Each is under its method's name: the screened hybrid HSE06; DD-PBE0, an unscreened hybrid with a share of 1/ε∞ = 0.236 of exact exchange (with ε∞ from r²SCAN in our DFT code); the meta-GGA r²SCAN; or the GGA PBEsol. With less exact exchange a trapped carrier tends to spread further. The cell has 160 sites, on r²SCAN's lattice from our DFT code, with the Γ point alone, a cutoff of 400 eV and the PAW files Al_GW and N. The starting structure and the spin came from an earlier search over sites, shapes and spins, in r²SCAN and HSE06 in our DFT code. HSE06 relaxed it at that spin, aiming at forces under 0.05 eV/Å. Each method was then made self-consistent at that one structure and spin, from HSE06's orbitals. To show the one k-point's error, which is probably smaller in the hybrids, PBEsol was also run on a 2×2×2 Monkhorst–Pack mesh. The contact term includes VASP's perturbative term for the core's polarisation at N, which VASP finds with a GGA's potential in every method. It leaves out the frozen core's polarisation at Al. The calculation is scalar-relativistic, with no spin–orbit coupling, and so has no g shift and no orbital term. It has no vibrations either. Nuclear spins, moments and abundances are from EasySpin's table, after Stone (IAEA INDC(NDS)-0658 and 0650).", "lab_check": "For nuclei other than transition-metal guests' own, the method passed its check against 73 measured couplings of 45 centres: HSE06's median error in a coupling's size was 7%, with 65 within 30%. DD-PBE0's was 7%, r²SCAN's 10% and PBEsol's 19%. HSE06's median error in 16 measured quadrupole couplings' sizes was 8%, and 58 of 71 centres had the point group of their source's model. Signs weren't checked, and many of the measured values were read from abstracts or from others' tables. Another 8 measured centres have no finished calculation.", "known_error": "In tests in HSE06 on a few centres, the largest coupling of the atom with the most spin changed by up to 7% in a cell twice as large (5 centres, in SiC, AlN, Si₃N₄ and HfO₂), by up to 3% with a higher cutoff and finer grids (9 centres), and by under 1% when relaxed further (10). In the first two of those tests, weaker couplings changed by up to 11% and 6%. All of those were at the Γ point. For five more centres in smaller cells of InGaZnO₄, In₂O₃ and ZnO, three of them at a mean-value point, the higher cutoff and finer grids changed none by over 4%. In narrower gaps the spin reaches further, and the errors are larger: for Se⁺ in Si, in PBEsol, 512 sites on a mesh changed the nearest Si's coupling by about 20%, and a weaker one by over a factor of two. Each PAW file was tested on a few small radicals or free ions, against all-electron X2C in PySCF in the same functional, with the coupling's operator by our own code. Each isotope below has VASP's error in a for the worst test with s-like spin, and for the worst with pure p or d spin, whose a comes from polarisation alone, where there was such a test. Those errors are percentages of the all-electron HSE06 value, and a positive one lies on the side away from zero. With p or d spin, much of r²SCAN's and PBEsol's difference from HSE06 in a is this error in the core's treatment, so b and the atoms' spins compare the functionals more fairly. The field gradients weren't tested in that way. Quadrupole couplings of B, Zn, Ga, Ge and In may be somewhat off. Searching 47 defects again, with three times the random moves, found a state that was over 0.1 eV lower at 5 of their 154 stable charges (3%), all in oxides.", "definitions": "Couplings are for H = S·A·I, with the state's whole spin S, and include the sign of the isotope's magnetic moment. The isotropic part a is the contact term. The axial part b is half of the dipolar principal value of largest size, so an axial tensor has a + 2b along its axis and a − b across it. At g = 2, 28.0 MHz splits a line by 1 mT. Vzz is the electric field gradient's principal value of largest size, and η is |Vxx − Vyy|/|Vzz|. In the methods other than HSE06, b and Vzz are from the principal values whose axes lie nearest to HSE06's. An atom's spin is the net spin, in electrons, of all the space that is nearer to it than to any other atom, so a vacancy's is shared among its neighbours. The parts by angular momentum are those within its PAW sphere, which misses much of a diffuse orbital and can take in some of a neighbour's. Places are in Å from the defect's middle. They and the axes are in the Cartesian frame of the primitive cell below. A small v is a vacancy.", "notes": ["Another state, with S = 0, was relaxed too, and in HSE06 lies 0.13 eV above this one.", "The quadrupole coupling of Al may be somewhat too small, through its PAW file."], "structure_in_HSE06": {"in_words": "One N lies between the sites, with 1 N at 1.33 Å. A 4-fold site of Al is empty, 1.00 Å from the N. Of the host's other atoms, these have drawn together: Al–N from 3.08 to 2.08 Å. A host's atom between the sites, with an empty site beside it, has sometimes just swung aside, with its bonds whole.", "atoms_as_element_x_y_z_spin": ["N -0.43 -0.24 0.09 1.36", "N -1.30 -0.76 -0.78 0.30", "N 2.15 -0.76 -0.74 0.05", "N 0.43 2.24 -0.74 0.05", "Al -2.76 0.29 -0.07 0.03", "Al -1.09 -0.63 2.37 0.02", "Al -1.14 -2.55 -0.07 0.03", "N 0.48 0.27 2.50 0.01"]}, "spin_on_all_atoms_by_element": {"HSE06": {"Al": 0.13, "N": 1.87}, "DD-PBE0": {"Al": 0.13, "N": 1.87}, "r²SCAN": {"Al": 0.13, "N": 1.87}, "PBEsol": {"Al": 0.17, "N": 1.83}, "PBEsol on the mesh": {"Al": 0.17, "N": 1.83}}, "isotopes": {"¹⁴N": {"I": "1", "γ/2π_MHz/T": 3.078, "Q_barn": 0.02044, "natural_abundance_percent": 99.632, "tests_on_radicals": {"with s-like spin": {"all_electron_a_in_HSE06_MHz": 127, "VASP's_error_percent": {"HSE06": 2, "r²SCAN": 13, "PBEsol": 5}}, "with pure p spin": {"all_electron_a_in_HSE06_MHz": 26.2, "VASP's_error_percent": {"HSE06": 6, "r²SCAN": 67, "PBEsol": 22}}, "VASP's_error_in_b_in_HSE06_percent": 3}}, "²⁷Al": {"I": "5/2", "γ/2π_MHz/T": 11.103, "Q_barn": 0.1466, "natural_abundance_percent": 100.0, "tests_on_radicals": {"with s-like spin": {"all_electron_a_in_HSE06_MHz": 640, "VASP's_error_percent": {"HSE06": -1, "r²SCAN": -5, "PBEsol": 0}}, "with pure p spin": {"all_electron_a_in_HSE06_MHz": -118, "VASP's_error_percent": {"HSE06": 4, "r²SCAN": 11, "PBEsol": -4}}, "VASP's_error_in_b_in_HSE06_percent": 0}}}, "about_the_shells": "No symmetry was imposed on the runs. The approximate point group has those of the crystal's operations that keep the nearby atoms within 0.07 Å (0.2 Å in a flexible network, if its bonds match), and the main spins and their couplings within 15%, in HSE06 or on a mesh if one was run. Spins and tensors are averaged over it, since the supercell and its k-point often have less symmetry than the defect. Where they split like nuclei by more than that, the group found is too low. A shell is the nuclei of one element that lie about as far from the defect's middle and whose principal values match within about 5% of the largest, by symmetry or by chance. Its values are their mean, and its place, neighbours and axis are those of one of them. Only the defect's own atoms, those with the most spin and the most strongly coupled are given, and none that lies nearly as close to the defect's image in the next cell. The values are for one frozen structure, whose spin can be gathered on fewer atoms than ESR finds. A real centre that hops or tunnels between like distortions shows their average, and one on another of the host's sites may differ.", "approximate_point_group": "Cs", "shells": [{"nucleus": "¹⁴N", "count": 1, "role": "the defect's own and the one with the most spin in HSE06", "place_Å": "-0.43 -0.24 0.09", "neighbours": "1 N at 1.33 Å", "spin_on_each_atom": {"HSE06": 1.363, "DD-PBE0": 1.359, "r²SCAN": 1.328, "PBEsol": 1.231, "PBEsol on the mesh": 1.228}, "spin_in_its_sphere_in_HSE06": {"s": 0.035, "p": 0.945}, "isotropic_a_MHz": {"HSE06": 25.6, "DD-PBE0": 25.1, "r²SCAN": 44.2, "PBEsol": 19.7, "PBEsol on the mesh": 19.8}, "core's_part_of_a_in_HSE06_MHz": -37.5, "axial_b_MHz": {"HSE06": -19.5, "DD-PBE0": -19.4, "r²SCAN": -19.3, "PBEsol": -17.0, "PBEsol on the mesh": -17.0}, "principal_values_in_HSE06_MHz": [45.8, 44.4, -13.3], "axis_of_b_in_HSE06": "0.58 0.33 0.74", "quadrupole_coupling_eQVzz/h_MHz": {"HSE06": 0.73, "DD-PBE0": 0.74, "r²SCAN": 0.92, "PBEsol": 0.87, "PBEsol on the mesh": 0.9}, "η_in_HSE06": 0.75}, {"nucleus": "²⁷Al", "count": 1, "place_Å": "-1.11 -0.65 -2.69", "from_the_nearest_atom_with_the_most_spin_Å": 2.89, "neighbours": "4 N at 1.86 to 1.92 Å", "spin_on_each_atom": {"HSE06": 0.033, "DD-PBE0": 0.033, "r²SCAN": 0.033, "PBEsol": 0.036, "PBEsol on the mesh": 0.036}, "spin_in_its_sphere_in_HSE06": {"s": 0.007, "p": 0.013, "d": 0.006}, "isotropic_a_MHz": {"HSE06": 33.3, "DD-PBE0": 33.7, "r²SCAN": 35.1, "PBEsol": 38.0, "PBEsol on the mesh": 37.6}, "axial_b_MHz": {"HSE06": 3.55, "DD-PBE0": 3.56, "r²SCAN": 3.5, "PBEsol": 3.56, "PBEsol on the mesh": 3.56}, "principal_values_in_HSE06_MHz": [40.4, 29.8, 29.6], "axis_of_b_in_HSE06": "0.05 0.03 1.00", "quadrupole_coupling_eQVzz/h_MHz": {"HSE06": 8.29, "DD-PBE0": 8.29, "r²SCAN": 7.89, "PBEsol": 7.77, "PBEsol on the mesh": 7.69}, "η_in_HSE06": 0.37}, {"nucleus": "²⁷Al", "count": 2, "place_Å": "-1.14 -2.55 -0.07", "from_the_nearest_atom_with_the_most_spin_Å": 2.41, "neighbours": "4 N at 1.86 to 1.93 Å", "spin_on_each_atom": {"HSE06": 0.03, "DD-PBE0": 0.031, "r²SCAN": 0.03, "PBEsol": 0.037, "PBEsol on the mesh": 0.036}, "spin_in_its_sphere_in_HSE06": {"s": 0.005, "p": 0.007, "d": 0.008}, "isotropic_a_MHz": {"HSE06": 25.2, "DD-PBE0": 25.6, "r²SCAN": 27.2, "PBEsol": 30.0, "PBEsol on the mesh": 28.0}, "axial_b_MHz": {"HSE06": 2.26, "DD-PBE0": 2.27, "r²SCAN": 2.25, "PBEsol": 2.29, "PBEsol on the mesh": 2.25}, "principal_values_in_HSE06_MHz": [29.7, 23.1, 22.8], "axis_of_b_in_HSE06": "-0.29 0.83 -0.48", "quadrupole_coupling_eQVzz/h_MHz": {"HSE06": 8.55, "DD-PBE0": 8.57, "r²SCAN": 8.27, "PBEsol": 8.54, "PBEsol on the mesh": 8.53}, "η_in_HSE06": 0.3}, {"nucleus": "¹⁴N", "count": 2, "place_Å": "2.15 -0.76 -0.74", "from_the_nearest_atom_with_the_most_spin_Å": 2.76, "neighbours": "3 Al at 1.79 to 1.80 Å", "spin_on_each_atom": {"HSE06": 0.053, "DD-PBE0": 0.053, "r²SCAN": 0.065, "PBEsol": 0.079, "PBEsol on the mesh": 0.08}, "spin_in_its_sphere_in_HSE06": {"s": 0.005, "p": 0.036}, "isotropic_a_MHz": {"HSE06": 5.94, "DD-PBE0": 5.92, "r²SCAN": 7.18, "PBEsol": 6.39, "PBEsol on the mesh": 6.25}, "core's_part_of_a_in_HSE06_MHz": -1.26, "axial_b_MHz": {"HSE06": 1.48, "DD-PBE0": 1.49, "r²SCAN": 1.76, "PBEsol": 1.96, "PBEsol on the mesh": 2.01}, "principal_values_in_HSE06_MHz": [8.9, 4.47, 4.44], "axis_of_b_in_HSE06": "0.89 -0.26 -0.37", "quadrupole_coupling_eQVzz/h_MHz": {"HSE06": -0.45, "DD-PBE0": -0.45, "r²SCAN": -0.34, "PBEsol": -0.25, "PBEsol on the mesh": -0.25}, "η_in_HSE06": 0.63}, {"nucleus": "¹⁴N", "count": 1, "place_Å": "-1.30 -0.76 -0.78", "from_the_nearest_atom_with_the_most_spin_Å": 1.33, "neighbours": "1 N at 1.33 Å and 3 Al at 1.92 to 1.93 Å", "spin_on_each_atom": {"HSE06": 0.302, "DD-PBE0": 0.302, "r²SCAN": 0.3, "PBEsol": 0.304, "PBEsol on the mesh": 0.305}, "spin_in_its_sphere_in_HSE06": {"s": 0.003, "p": 0.171}, "isotropic_a_MHz": {"HSE06": -0.27, "DD-PBE0": -0.5, "r²SCAN": 4.88, "PBEsol": -2.39, "PBEsol on the mesh": -2.29}, "core's_part_of_a_in_HSE06_MHz": -7.4, "axial_b_MHz": {"HSE06": -3.85, "DD-PBE0": -3.85, "r²SCAN": -3.85, "PBEsol": -3.65, "PBEsol on the mesh": -3.68}, "principal_values_in_HSE06_MHz": [-7.98, 4.75, 2.4], "axis_of_b_in_HSE06": "0.59 0.34 0.73", "quadrupole_coupling_eQVzz/h_MHz": {"HSE06": 2.12, "DD-PBE0": 2.12, "r²SCAN": 2.17, "PBEsol": 1.87, "PBEsol on the mesh": 1.85}, "η_in_HSE06": 0.21}, {"nucleus": "²⁷Al", "count": 1, "place_Å": "-1.09 -0.63 2.37", "from_the_nearest_atom_with_the_most_spin_Å": 2.41, "neighbours": "4 N at 1.81 to 1.96 Å", "spin_on_each_atom": {"HSE06": 0.015, "DD-PBE0": 0.016, "r²SCAN": 0.014, "PBEsol": 0.018, "PBEsol on the mesh": 0.019}, "spin_in_its_sphere_in_HSE06": {"s": -0.001, "p": 0.002, "d": 0.004}, "isotropic_a_MHz": {"HSE06": -4.17, "DD-PBE0": -4.06, "r²SCAN": -3.29, "PBEsol": -0.47, "PBEsol on the mesh": -0.48}, "axial_b_MHz": {"HSE06": 1.66, "DD-PBE0": 1.66, "r²SCAN": 1.58, "PBEsol": 1.69, "PBEsol on the mesh": 1.71}, "principal_values_in_HSE06_MHz": [-5.84, -5.82, -0.86], "axis_of_b_in_HSE06": "-0.17 -0.10 0.98", "quadrupole_coupling_eQVzz/h_MHz": {"HSE06": -10.6, "DD-PBE0": -10.6, "r²SCAN": -10.2, "PBEsol": -10.1, "PBEsol on the mesh": -9.98}, "η_in_HSE06": 0.47}, {"nucleus": "²⁷Al", "count": 2, "caution": "Some of these results are doubtful; see the notes after them.", "place_Å": "-2.70 -5.15 -0.11", "from_the_nearest_atom_with_the_most_spin_Å": 5.41, "neighbours": "4 N at 1.88 to 1.90 Å", "spin_on_each_atom": {"HSE06": 0.002, "DD-PBE0": 0.002, "r²SCAN": 0.003, "PBEsol": 0.003, "PBEsol on the mesh": 0.002}, "spin_in_its_sphere_in_HSE06": {"p": 0.001}, "isotropic_a_MHz": {"HSE06": 3.28, "DD-PBE0": 3.33, "r²SCAN": 3.8, "PBEsol": 4.75, "PBEsol on the mesh": 2.52}, "axial_b_MHz": {"HSE06": 0.21, "DD-PBE0": 0.21, "r²SCAN": 0.22, "PBEsol": 0.24, "PBEsol on the mesh": 0.27}, "principal_values_in_HSE06_MHz": [3.7, 3.17, 2.96], "axis_of_b_in_HSE06": "-0.03 0.94 -0.35", "quadrupole_coupling_eQVzz/h_MHz": {"HSE06": -2.55, "DD-PBE0": -2.55, "r²SCAN": -2.47, "PBEsol": -2.44, "PBEsol on the mesh": -2.38}, "η_in_HSE06": 0.97, "notes_on_the_results": {"caution": ["Between the one k-point and the mesh, PBEsol differs by over a third in this shell's largest hyperfine coupling, so every method is rough there."]}}, {"nucleus": "²⁷Al", "count": 2, "place_Å": "-2.68 -3.34 2.40", "from_the_nearest_atom_with_the_most_spin_Å": 4.47, "neighbours": "4 N at 1.88 to 1.89 Å", "spin_on_each_atom": {"HSE06": 0.002, "DD-PBE0": 0.002, "r²SCAN": 0.002, "PBEsol": 0.003, "PBEsol on the mesh": 0.003}, "spin_in_its_sphere_in_HSE06": {"p": 0.001}, "isotropic_a_MHz": {"HSE06": 2.45, "DD-PBE0": 2.5, "r²SCAN": 2.82, "PBEsol": 3.33, "PBEsol on the mesh": 3.42}, "axial_b_MHz": {"HSE06": 0.38, "DD-PBE0": 0.38, "r²SCAN": 0.39, "PBEsol": 0.4, "PBEsol on the mesh": 0.39}, "principal_values_in_HSE06_MHz": [3.2, 2.1, 2.04], "axis_of_b_in_HSE06": "0.70 0.51 -0.50", "quadrupole_coupling_eQVzz/h_MHz": {"HSE06": -0.8, "DD-PBE0": -0.8, "r²SCAN": -0.82, "PBEsol": -0.88, "PBEsol on the mesh": -0.86}, "η_in_HSE06": 0.75}], "zero_field_splitting": {"about": "It's for H = D(Sz² − S(S+1)/3) + E(Sx² − Sy²), and has only the electrons' magnetic dipole interaction, in one spin-polarised determinant. That leaves out spin–orbit coupling, which matters beside heavier atoms, or where two spins share one atom or a diatomic. It isn't corrected for spin contamination, which can change it by tens of per cent. A D or an E under about 150 MHz can be wholly the supercell's, and where E is near D/3, D's sign means little. Unless symmetry makes it zero, a small E beside a large D is rough, and is given only as a bound. It missed its check against 8 measured centres in diamond, SiC and h-BN: HSE06's median error in D's size was 42%, with 6 too large, and PBEsol's was 23%.", "D_MHz": {"HSE06": 36288, "DD-PBE0": 36042, "r²SCAN": 36241, "PBEsol": 28108}, "size_of_E_MHz": {"HSE06": "under 300", "DD-PBE0": "under 300", "r²SCAN": "under 280", "PBEsol": "under 210"}, "axis_in_HSE06": "0.58 0.34 0.74"}, "agreement_between_methods": {"about": "Each is against HSE06. The overlap is 1 − Σ|s − s′|/Σ(|s| + |s′|) over all atoms, and is 1 where their spins are the same. The counts and the mean are over the shells above that have a principal value of 5 MHz or more in HSE06, and the mean is of the changes' sizes, in the principal value whose axis lies nearest to that of HSE06's largest. DD-PBE0 has nearly HSE06's share of exact exchange in this host, so their agreement is little test.", "DD-PBE0": {"overlap_of_the_atoms'_spins": 1.0, "shells_with_the_same_sign_of_a": "6 of 6", "same_strongest_shell": true, "mean_change_in_the_largest_principal_value_percent": 1}, "r²SCAN": {"overlap_of_the_atoms'_spins": 0.98, "shells_with_the_same_sign_of_a": "5 of 6", "same_strongest_shell": true, "mean_change_in_the_largest_principal_value_percent": 25}, "PBEsol": {"overlap_of_the_atoms'_spins": 0.93, "shells_with_the_same_sign_of_a": "6 of 6", "same_strongest_shell": false, "mean_change_in_the_largest_principal_value_percent": 24}}, "host_crystal": {"space_group": "P6_3mc", "primitive_cell_Å": ["3.1071 0.0000 0.0000", "-1.5536 2.6908 0.0000", "0.0000 0.0000 4.9789"], "supercell_matrix": [[-4, 0, 0], [1, -2, 2], [2, 5, 0]], "nearest_image_Å": 12.4}, "run_times": ["a rough start in PBEsol or PBEsol+U, an HSE06 relaxation, and the couplings in HSE06 and then in the three other methods, and in PBEsol on a mesh, in VASP (160 atoms): 5,263 s on 16 vCPUs (AMD EPYC).", "a rough start in PBEsol or PBEsol+U and an HSE06 relaxation of the other state, in VASP (160 atoms): 1,902 s on 16 vCPUs (Intel Xeon)."]}